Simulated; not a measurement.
{"formula": "K2SBr6", "space_group": "Fm-3m", "property": "refractive index and optical absorption", "method": {"name": "r²SCAN+rVV10 by independent particles, moved to HSE06's gap, without excitons, local fields, phonons or spin–orbit coupling", "program": "dft", "known_error": "In our tests on 54 crystals with direct gaps over 1.2 eV, it missed the refractive index measured below the gap by 3% on average, while Abbe numbers were about a quarter too high, and absorption near the edge was often only half the measured."}, "notes": ["The onsets share the error of HSE06's gap. In our tests on 150 semiconductors to which it gave 1 to 4 eV, HSE06 missed the measured gap by 0.3 eV on average, and was up to about 1 eV too narrow in ionic ones.", "The remaining notes are on the crystal's structure and ground state.", "The gap of a halide in r²SCAN+rVV10 is typically 25 to 35% too narrow, by our tests."], "caution": "Some of these results are doubtful; see the notes after them.", "values": {"refractive_index_at_long_wavelengths": 2.48, "electronic_permittivity": 6.14, "refractive_index_at_589_nm": 3.05, "abbe_number": null, "onset_of_direct_absorption_at_1_per_μm_eV": 2.29, "onset_above_band_gap_eV": 0.38, "onset_of_direct_absorption_at_10_per_μm_eV": 2.37, "direct_absorption_at_589_nm_per_μm": 0, "efficiency_of_an_ideal_solar_cell_0.5_μm_thick_by_direct_absorption_percent": 13.3}, "structure": {"cell": {"a": 10.194}, "sites": [["K", "8c", 0.25, 0.25, 0.25], ["S", "4a", 0, 0, 0], ["Br", "24e", 0.2445, 0, 0]], "relaxed_in": "r²SCAN+rVV10", "starting_structure": "a calculated one from the Alexandria database"}, "ground_state": {"method": "r²SCAN+rVV10", "program": "dft", "energy_above_hull_meV_per_atom": 22, "magnetic_order": "none"}, "notes_on_the_results": {"notes": ["Every transition is moved up by 0.48 eV, which makes the least direct gap 2.29 eV, as in HSE06. The band gap in HSE06 is 1.91 eV, and without phonons nothing is absorbed between the two.", "The transition across r²SCAN+rVV10's least direct gap, at L, is allowed: its Kane energy 2|p|²/m is 2.32 eV, as a mean over polarisations. That is summed over the 3 transitions within about 0.03 eV of the lowest. Another strong transition lies only 0.06 eV higher, and isn't counted.", "Up to 9 eV, the mean ε₂, smoothed by 0.1 eV, has peaks of 9.0 at 2.8 eV, 8.5 at 3.3 eV and 11 at 3.9 eV.", "The index rises by 0.6521 from 656 to 486 nm, for an Abbe number of 3.1, which doesn't count, since the crystal absorbs at or near those wavelengths.", "Sunlight (AM1.5G) offers 16.8 mA/cm² above the band gap of 1.91 eV, of which a film 500 nm thick on a mirror, with no reflection at its front, absorbs 9.0 by direct transitions. With only the radiative loss of a perfect absorber with that gap, a film's efficiency would be 13.3%. With so indirect a gap a real film also absorbs with a phonon's help, as silicon does, and could be far more efficient.", "Spin–orbit coupling, which is left out, narrows the band gap by 0.09 eV, and may move the onsets by as much."]}, "run_times": {"this_property": ["HSE06 single point (9 atoms, 4×4×4 k-mesh): 21 s on 16 vCPUs (Intel Xeon).", "r²SCAN+rVV10 single point with independent-particle optics (9 atoms, 4×4×4 k-mesh, 80 bands, k·p interpolation between the k-points): 33 s on 4 vCPUs (Intel Xeon).", "r²SCAN+rVV10 single point with independent-particle optics (9 atoms, 4×4×4 k-mesh, 1 k-point for the optics, 18 empty bands): 12 s on 4 vCPUs (Intel Xeon).", "Together these used 8.6 vCPU-minutes."]}}